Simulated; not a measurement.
{"formula": "SnSb2Se5", "space_group": "P1", "property": "band gap under pressure", "method": {"name": "r²SCAN+rVV10, from cells of slightly less and more volume with the shape and atoms relaxed, at 0 K", "program": "dft", "known_error": "In our tests of r²SCAN on nine mostly stiff crystals without moments, the gap's dE/d ln V was on average 1.0 eV from the measured one and its dE/dP 7 meV per GPa, though a soft crystal's error per GPa can be many times that."}, "notes": ["Its molecules, chains or layers are only weakly bound to one another, so the modulus, and any slope per GPa, is rough.", "The slopes leave out spin–orbit coupling, which can change them.", "The remaining notes are on the crystal's structure and ground state.", "The gap in r²SCAN+rVV10 is typically 20 to 30% too narrow, by our tests."], "values": {"gap_slope_with_pressure_meV_per_GPa": -211, "gap_slope_with_log_volume_eV": 2.25, "least_direct_gap_slope_with_log_volume_eV": 1.08, "hydrostatic_bulk_modulus_GPa": 10.7}, "structure": {"cell": {"a": 6.834, "b": 6.534, "c": 7.131, "alpha": 118.77, "beta": 90.09, "gamma": 105.48}, "sites": [["Sn", "1a", 0, 0, 0], ["Sb", "1a", 0.1141, 0.8046, 0.3831], ["Sb", "1a", 0.4956, 0.9847, 0.8125], ["Se", "1a", 0.3415, 0.2327, 0.6982], ["Se", "1a", 0.3703, 0.1663, 0.1869], ["Se", "1a", 0.8129, 0.9282, 0.2848], ["Se", "1a", 0.8602, 0.2983, 0.9513], ["Se", "1a", 0.9429, 0.621, 0.6249]], "relaxed_in": "r²SCAN+rVV10", "starting_structure": "a calculated one from the Alexandria database"}, "ground_state": {"method": "r²SCAN+rVV10", "program": "dft", "energy_above_hull_meV_per_atom": 107, "band_gap_eV": 1.53, "band_gap_with_spin_orbit_eV": 1.46, "magnetic_order": "none"}, "notes_on_the_results": {"notes": ["With 2% less and more volume (steps of 0.02 in ln V), and the shape and atoms relaxed, the pressure changes by +0.23 and −0.20 GPa, which is a bulk modulus of 10.7 GPa. Each 1% of volume changes a by 0.28%, b by 0.44% and c by 0.12%, and the angles too.", "The r²SCAN+rVV10 gap changes by −48 meV when squeezed and by +42 meV when stretched, so dE/d ln V is 2.25 eV and dE/dP is −211.1 meV per GPa.", "The least direct gap changes by −24 meV when squeezed and by +20 meV when stretched, so its dE/d ln V is 1.08 eV and its dE/dP is −101.4 meV per GPa."]}, "run_times": {"this_property": ["r²SCAN+rVV10 relaxation in a fixed cell, 11 runs (8 atoms, 180 k-points): from 19 s (1 step) to 56 s (6 steps) on 16 vCPUs (AMD EPYC), summing to 7.1 min.", "r²SCAN+rVV10 single point with band energies, 3 runs (8 atoms, bands at 70 k-points): from 9 s (36 k-points) to 10 s (48 k-points) on 16 vCPUs (AMD EPYC), summing to 29 s.", "Together these used 2.0 vCPU-hours."]}}